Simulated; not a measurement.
{"formula": "Ca3Pd3Ga2", "space_group": "Cmcm", "property": "orbital make-up of the electronic states", "method": {"name": "r²SCAN, with Löwdin's projections of the states", "program": "our DFT code", "known_error": "In our tests on 61 crystals, our DFT code and VASP agreed within 0.05 eV on a centre and 1 point on a share nine times in ten, but another choice of orbitals often changes a share by 10 to 60% of itself, and typically moves a centre by 0.1 eV, or by 0.3 for an early metal's d and 0.7 for a metal's p."}, "notes": ["Our DFT code projects the states on free atoms' orbitals, made orthogonal by Löwdin's method, and our own script averages over energy, so counts and shares are approximate.", "A shell's centre is the mean energy of the middle 80% of its filled states, over all its element's atoms, and its marks are the means around their 10% and 90% points. Its count includes its share of the bonds, so a formally empty shell has one too.", "Energies are from the Fermi level, and states are counted down to −12 eV, or −17 for Ga 4s and Ga 4p. A shell may have gaps between its marks, so its centre is a mean and needn't be a level. Weight in a distant band can pull a mark far out, and the centre too.", "Densities of states are of both spins, and are converged to about 5%, except beside narrow peaks and in dips. Those at the Fermi level are averaged over about 0.1 eV, so beside a steep edge they take in its tail.", "The rest of the states lies in shells that aren't named, such as most elements' outer s, or in no orbital, as between the atoms. Most metals' empty p shells aren't projected on, so their neighbours' counts and shares take in part of that weight.", "The empty d shell of Ca is projected on for the shares, and not for the counts.", "The d shell of Ca is wide enough to take in part of the neighbours' states, so its weight at the Fermi level can be too high."], "structure": {"cell": {"a": 4.333, "b": 10.882, "c": 14.494}, "sites": [["Ca", "4c", 0, 0.1321, 0.25], ["Ca", "8f", 0, 0.4199, 0.1089], ["Pd", "4c", 0, 0.8239, 0.25], ["Pd", "8f", 0, 0.1199, 0.0381], ["Ga", "8f", 0, 0.2855, 0.5931]], "relaxed_in": "r²SCAN", "starting_structure": "a calculated one from the Alexandria database"}, "values": {"filled_shells": {"Pd 4d": {"electrons_per_atom": 9.5, "centre_eV": -3.16, "lower_mark_eV": -4.0, "upper_mark_eV": -2.2}, "Ga 4s": {"electrons_per_atom": 1.5, "centre_eV": -6.26, "lower_mark_eV": -8.0, "upper_mark_eV": -1.2}, "Ga 4p": {"electrons_per_atom": 2.5, "centre_eV": -2.56, "lower_mark_eV": -4.5, "upper_mark_eV": -0.3}}, "states_at_the_fermi_level_per_eV_per_atom": 0.51, "mean_states_per_eV_per_atom_in_ranges_from_the_fermi_level": {"−1.5 to 0 eV": 0.4, "−0.3 to 0 eV": 0.47, "0 to 0.3 eV": 0.43, "0 to 1.5 eV": 0.55}, "shares_at_the_fermi_level_percent": {"Ga 4p": 40, "Ca 3d": 25, "Pd 4d": 14, "Ga 4s": 3, "the rest": 18}, "states_at_the_fermi_level_per_eV_per_atom_of_its_element": {"Ca 3d": 0.34, "Pd 4d": 0.2, "Ga 4s": 0.056, "Ga 4p": 0.82}}, "ground_state": {"method": "r²SCAN", "program": "our DFT code", "energy_above_hull_meV_per_atom": 46, "magnetic_order": "none"}, "notes_on_the_results": {"notes": ["Within 1.5 eV of the Fermi level the density of states, per eV and atom and averaged over about 0.1 eV, is highest (0.69) at +0.80 eV. Within 1.5 eV of the Fermi level it is lowest (0.32) at −0.90 eV."]}, "run_times": {"this_property": ["Our DFT code, r²SCAN single point with density of states, 2 runs (16 atoms, 243 k-points, 1,280-point k-mesh for the density of states): 75 to 95 s each on 16 vCPUs (Intel Xeon).", "Of these, the runs added for the analysis of the shells (methods run: r²SCAN) used 20 vCPU-minutes.", "Of these, the runs added for the analysis of the Fermi level (methods run: r²SCAN) used 25 vCPU-minutes.", "A calculation may also rest on runs that weren't added for it."]}}